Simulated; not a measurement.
{"formula": "CsLiSnTe2", "space_group": "C2/m", "property": "Mössbauer parameters", "of": {"nucleus": "119Sn"}, "method": {"name": "r²SCAN+rVV10", "program": "dft", "known_error": "In our tests its isomer shifts missed 27 measured ones by 0.12 mm/s on average, and its splittings were typically a quarter off, and too large for tin(II)."}, "notes": ["The parameters are for atoms at rest. Velocities are for the γ ray of 23.87 keV. The splitting has the sign of eQVzz, for the excited level's tabulated quadrupole moment Q of −132 mb (Stone, IAEA, INDC(NDS)-0833, 2021).", "The isomer shift is against CaSnO₃ or SnO₂, from the density at the nucleus by a straight line that is fitted to the measured shifts of 27 sites. How well it ranks similar crystals hasn't been tested.", "Spin–orbit coupling is left out, which can move the gradients at and beside Sn and Te. In our tests it moved some heavy elements' by next to nothing, and Bi's in Bi₂Se₃ by over half.", "The remaining notes are on the crystal's structure and ground state.", "The gap in r²SCAN+rVV10 is typically 20 to 30% too narrow, by our tests."], "values": {"sites": {"Sn": {"isomer_shift_mm_per_s": 3.05, "quadrupole_splitting_mm_per_s": 1.31, "Vzz_1e21_V_per_m2": -15.8, "asymmetry": 0.06, "Vzz_axis": "at 30° to its shortest bond (to Te)"}}}, "structure": {"cell": {"a": 16.243, "b": 4.556, "c": 10.565, "beta": 92.59}, "sites": [["Cs", "4i", 0.1438, 0, 0.3072], ["Li", "4i", 0.1995, 0, 0.9306], ["Sn", "4i", 0.4378, 0, 0.2291], ["Te", "4i", 0.1591, 0, 0.6689], ["Te", "4i", 0.3699, 0, 0.9774]], "relaxed_in": "r²SCAN+rVV10", "starting_structure": "a calculated one from the Alexandria database"}, "ground_state": {"method": "r²SCAN+rVV10", "program": "dft", "energy_above_hull_meV_per_atom": 72, "magnetic_order": "none"}, "notes_on_the_results": {"notes": ["By Löwdin's projections, Sn's valence shell holds 1.75 s and 2.07 p electrons, of which the p orbital along the axis of Vzz holds 0.82 electrons, and the two across it 0.63 each on average. These counts move charge from anions to cations, so they compare only between sites with like neighbours, and to about 0.03 electron. In our tests an imbalance of under 0.2 electron followed the gradient poorly. In a few test crystals an s electron was worth about +3.6 mm/s of shift, and a p electron −0.4."]}, "run_times": {"this_property": ["r²SCAN+rVV10 single point with electric field gradients (10 atoms, 108 k-points): 6 s on 16 vCPUs (AMD EPYC).", "r²SCAN+rVV10 single point (10 atoms, 108 k-points): 20 s on 16 vCPUs (Intel Xeon).", "Together these used 6.9 vCPU-minutes."]}}